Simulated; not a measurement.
{"formula": "La5AgPb3", "space_group": "P6_3/mcm", "property": "shifts of the vibrations at Γ with pressure", "method": {"name": "harmonic modes at Γ, from force constants by displacements in r²SCAN, in cells with 2% less and more volume, with the shape and atoms relaxed, in the same magnetic order", "program": "The DFT code, with our own scripts for the modes and their slopes", "known_error": "In our only test on a metal, Sb, the slope was nearly twice the measured one, while in 14 insulators without moments, half of 62 measured slopes, all under 10 cm⁻¹ per GPa, were met within 0.4."}, "notes": ["A Grüneisen parameter is −d ln ν/d ln V, and a slope is that times the frequency over the bulk modulus, both at zero pressure and 0 K.", "A line whose frequency is imaginary or zero is given no shift.", "Under 50 cm⁻¹ neither a Grüneisen parameter nor a slope counts as a value, since a small error in the forces can change them much.", "In our tests, two codes' Grüneisen parameters differed by up to 0.15 for lines above 170 cm⁻¹, and mostly by up to 0.4 for those from 90 to 150, and none under 90 was compared. For a line near 90 cm⁻¹ that pressure softens fast, they were −5.9 and −4.4.", "A negative frequency is an imaginary one.", "The k-points can move a metal's low modes far: in our tests a denser mesh raised one by half in one metal, and made a large imaginary one real in another.", "The vibrations are calculated without spin–orbit coupling, which can shift them with such heavy atoms.", "The remaining notes are on the crystal's structure and ground state.", "r²SCAN can give a metal moments that are too large, or that the real one lacks, and can choose the wrong order."], "caution": "Some of these results are doubtful; see the notes after them.", "structure": {"cell": {"a": 9.856, "c": 6.973}, "sites": [["La", "4d", "1/3", "2/3", 0], ["La", "6g", 0.2739, 0, 0.25], ["Ag", "2b", 0, 0, 0], ["Pb", "6g", 0.6232, 0, 0.25]], "relaxed_in": "r²SCAN", "starting_structure": "a calculated one from the Materials Project"}, "values": {"highest_mode_slope_cm-1_per_GPa": null, "highest_mode_gruneisen_parameter": null, "least_gruneisen_parameter_of_modes_from_50_cm-1": null, "modes": [{"frequency_cm-1": -30, "symmetry": "B1u", "allowed_in": "neither Raman nor infrared", "gruneisen_parameter": null, "slope_cm-1_per_GPa": null, "kinetic_energy_and_motion": "Ag 65%, La 28%"}, {"frequency_cm-1": 37, "symmetry": "E2u", "allowed_in": "neither Raman nor infrared", "gruneisen_parameter": null, "slope_cm-1_per_GPa": null, "kinetic_energy_and_motion": "La 35%, Ag 35%, Pb 30%"}, {"frequency_cm-1": 43, "symmetry": "E1u", "allowed_in": "infrared", "gruneisen_parameter": null, "slope_cm-1_per_GPa": null, "kinetic_energy_and_motion": "Ag 58%, La 34%"}, {"frequency_cm-1": 43, "symmetry": "A2g", "allowed_in": "neither Raman nor infrared", "gruneisen_parameter": null, "slope_cm-1_per_GPa": null, "kinetic_energy_and_motion": "Pb 64%, La 36%"}, {"frequency_cm-1": 44, "symmetry": "E1g", "allowed_in": "Raman", "gruneisen_parameter": null, "slope_cm-1_per_GPa": null, "kinetic_energy_and_motion": "Pb 55%, La 45%"}, {"frequency_cm-1": 44, "symmetry": "B1u", "allowed_in": "neither Raman nor infrared", "gruneisen_parameter": null, "slope_cm-1_per_GPa": null, "kinetic_energy_and_motion": "La 93%"}, {"frequency_cm-1": 49, "symmetry": "E2g", "allowed_in": "Raman", "gruneisen_parameter": null, "slope_cm-1_per_GPa": null, "kinetic_energy_and_motion": "La 54%, Pb 46%"}, {"frequency_cm-1": 53, "symmetry": "A2u", "allowed_in": "infrared", "gruneisen_parameter": null, "slope_cm-1_per_GPa": null, "kinetic_energy_and_motion": "Ag 55%, La 24%, Pb 21%"}, {"frequency_cm-1": 58, "symmetry": "E1g", "allowed_in": "Raman", "gruneisen_parameter": null, "slope_cm-1_per_GPa": null, "kinetic_energy_and_motion": "La 87%"}, {"frequency_cm-1": 58, "symmetry": "B2u", "allowed_in": "neither Raman nor infrared", "gruneisen_parameter": null, "slope_cm-1_per_GPa": null, "kinetic_energy_and_motion": "Pb 74%, La 26%"}, {"frequency_cm-1": 59, "symmetry": "E2u", "allowed_in": "neither Raman nor infrared", "gruneisen_parameter": null, "slope_cm-1_per_GPa": null, "kinetic_energy_and_motion": "Pb 65%, Ag 27%"}, {"frequency_cm-1": 59, "symmetry": "E2g", "allowed_in": "Raman", "gruneisen_parameter": null, "slope_cm-1_per_GPa": null, "kinetic_energy_and_motion": "La 61%, Pb 39%"}, {"frequency_cm-1": 62, "symmetry": "B2g", "allowed_in": "neither Raman nor infrared", "gruneisen_parameter": null, "slope_cm-1_per_GPa": null, "kinetic_energy_and_motion": "Pb 88%"}, {"frequency_cm-1": 67, "symmetry": "E1u", "allowed_in": "infrared", "gruneisen_parameter": null, "slope_cm-1_per_GPa": null, "kinetic_energy_and_motion": "Pb 77%, La 22%"}, {"frequency_cm-1": 67, "symmetry": "A1g", "allowed_in": "Raman", "gruneisen_parameter": null, "slope_cm-1_per_GPa": null, "kinetic_energy_and_motion": "Pb 82%, La 18%"}, {"frequency_cm-1": 68, "symmetry": "B1g", "allowed_in": "neither Raman nor infrared", "gruneisen_parameter": null, "slope_cm-1_per_GPa": null, "kinetic_energy_and_motion": "La 100%"}, {"frequency_cm-1": 69, "symmetry": "B1u", "allowed_in": "neither Raman nor infrared", "gruneisen_parameter": null, "slope_cm-1_per_GPa": null, "kinetic_energy_and_motion": "Pb 75%, Ag 19%"}, {"frequency_cm-1": 70, "symmetry": "A2g", "allowed_in": "neither Raman nor infrared", "gruneisen_parameter": null, "slope_cm-1_per_GPa": null, "kinetic_energy_and_motion": "La 88%"}, {"frequency_cm-1": 74, "symmetry": "E2u", "allowed_in": "neither Raman nor infrared", "gruneisen_parameter": null, "slope_cm-1_per_GPa": null, "kinetic_energy_and_motion": "La 96%"}, {"frequency_cm-1": 74, "symmetry": "A2u", "allowed_in": "infrared", "gruneisen_parameter": null, "slope_cm-1_per_GPa": null, "kinetic_energy_and_motion": "La 64%, Pb 34%"}, {"frequency_cm-1": 81, "symmetry": "E2g", "allowed_in": "Raman", "gruneisen_parameter": null, "slope_cm-1_per_GPa": null, "kinetic_energy_and_motion": "Pb 80%, La 20%"}, {"frequency_cm-1": 84, "symmetry": "A2u", "allowed_in": "infrared", "gruneisen_parameter": null, "slope_cm-1_per_GPa": null, "kinetic_energy_and_motion": "La 63%, Ag 35%"}, {"frequency_cm-1": 87, "symmetry": "E1g", "allowed_in": "Raman", "gruneisen_parameter": null, "slope_cm-1_per_GPa": null, "kinetic_energy_and_motion": "La 68%, Pb 32%"}, {"frequency_cm-1": 92, "symmetry": "B2g", "allowed_in": "neither Raman nor infrared", "gruneisen_parameter": null, "slope_cm-1_per_GPa": null, "kinetic_energy_and_motion": "La 88%"}, {"frequency_cm-1": 92, "symmetry": "E1u", "allowed_in": "infrared", "gruneisen_parameter": null, "slope_cm-1_per_GPa": null, "kinetic_energy_and_motion": "La 54%, Pb 45%"}, {"frequency_cm-1": 94, "symmetry": "E2u", "allowed_in": "neither Raman nor infrared", "gruneisen_parameter": null, "slope_cm-1_per_GPa": null, "kinetic_energy_and_motion": "La 61%, Ag 35%"}, {"frequency_cm-1": 101, "symmetry": "E2g", "allowed_in": "Raman", "gruneisen_parameter": null, "slope_cm-1_per_GPa": null, "kinetic_energy_and_motion": "La 84%, Pb 16%"}, {"frequency_cm-1": 106, "symmetry": "E1u", "allowed_in": "infrared", "gruneisen_parameter": null, "slope_cm-1_per_GPa": null, "kinetic_energy_and_motion": "La 64%, Ag 34%"}, {"frequency_cm-1": 108, "symmetry": "A1g", "allowed_in": "Raman", "gruneisen_parameter": null, "slope_cm-1_per_GPa": null, "kinetic_energy_and_motion": "La 82%, Pb 18%"}, {"frequency_cm-1": 111, "symmetry": "B2u", "allowed_in": "neither Raman nor infrared", "gruneisen_parameter": null, "slope_cm-1_per_GPa": null, "kinetic_energy_and_motion": "La 74%, Pb 26%"}, {"frequency_cm-1": 112, "symmetry": "E1u", "allowed_in": "infrared", "gruneisen_parameter": null, "slope_cm-1_per_GPa": null, "kinetic_energy_and_motion": "La 77%, Pb 23%"}, {"frequency_cm-1": 114, "symmetry": "B1u", "allowed_in": "neither Raman nor infrared", "gruneisen_parameter": null, "slope_cm-1_per_GPa": null, "kinetic_energy_and_motion": "La 73%"}, {"frequency_cm-1": 115, "symmetry": "E2g", "allowed_in": "Raman", "gruneisen_parameter": null, "slope_cm-1_per_GPa": null, "kinetic_energy_and_motion": "La 82%, Pb 18%"}, {"frequency_cm-1": 115, "symmetry": "A2g", "allowed_in": "neither Raman nor infrared", "gruneisen_parameter": null, "slope_cm-1_per_GPa": null, "kinetic_energy_and_motion": "La 76%, Pb 24%"}], "bulk_modulus_GPa": 49, "percent_change_of_axes_for_1_percent_of_volume": {"a": 0.25, "c": 0.51}}, "ground_state": {"method": "r²SCAN", "program": "dft", "energy_above_hull_meV_per_atom": 19, "magnetic_order": "ferromagnetic"}, "notes_on_the_results": {"notes": ["If it's really a metal, free electrons largely hide the infrared lines.", "An imaginary frequency means that in r²SCAN the crystal would distort along that vibration. Moving the atoms along the vibration at 30i cm⁻¹ would lower the space group to P-62m.", "No shift counts as a value, since the structure is unstable as calculated.", "Its harmonic spectrum, by frozen waves, has a mode of 30i cm⁻¹ at Γ, so the crystal may distort at 0 K, and all of this is for the undistorted structure. r²SCAN can invent an imaginary mode in a magnetic metal: in our test it gave a stable ferromagnet (hcp Co) a large one, in two programs."]}, "run_times": {"this_property": ["r²SCAN relaxation in a fixed cell, 5 runs (18 atoms, 175 k-points, spin-polarised): from 39 s (1 step) to 69 s (3 steps) on 16 vCPUs (AMD EPYC), summing to 4.3 min.", "r²SCAN finite-difference Γ-point phonons with their ground state, 3 runs (18 atoms, 175 k-points, spin-polarised): 7.3 to 32 min each on 16 vCPUs, summing to 64 min.", "Together these used 18 vCPU-hours."]}}